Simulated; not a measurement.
{"material": "amorphous SiO₂/largely crystalline HfO₂ with an oxide layer of 50% Li and 50% Mg", "family": "dipole layers between amorphous silica and largely crystalline hafnia", "design": {"dopant": "Li", "codopant": "Mg", "share": 50}, "added_cations_1e14_per_cm2": {"Li": 3.63, "Mg": 3.63}, "method": "Learned potentials made this structure. NEP89 quenched the two films, and PET-MAD relaxed them, and then, with every mass set to 25 u, melted the middle of the stack at 5000 K, held it at 3200 K for 4.5 ps, cooled it to 1400 K in 9 ps and then to 100 K, and relaxed it. r²SCAN at 500 eV (PAW, Γ point, dipole correction) then relaxed it for up to 12 steps, towards 0.12 eV/Å. Atoms tagged 0 stayed where the potentials put them, and those tagged 2 moved as one body. The undoped stacks' and crystalline oxides' values were calculated beforehand in the DFT code, with the same PAW files. A threshold shift is the vacuum step of a blank, which is the same stack with a layer of HfO₂, less this stack's.", "check_against_measurements": "This method missed its check: for six elements, differences between mean shifts were 0.32 V off, where 0.25 was allowed and predicting no change gives 0.44. That supports a large change's direction, and not its size. The other quantities are unchecked. No measured shift was compared for Li.", "limits": "There is no silicon channel, gate metal or fixed charge, and the layer was put at the interface by hand. The potentials have no explicit long-range electrostatics. PET-MAD's energies favour large dipoles more than r²SCAN's do, so it probably exaggerates differences between layers. The slab's free faces can set its gap. The melt's height is fixed by an assumed volume for each oxide, which the added thickness mostly repeats.", "note": "This is one small glass. Its step scatters from glass to glass by 0.6 to 1.2 V, depending on the layer, so only the mean of many is a prediction. A state's shares are as the DFT code divides it among the atoms, and another division would give other shares.", "zero_of_the_shifts": "The blank only adds HfO₂ to HfO₂, which should shift nothing, yet its vacuum step lies 0.26 ± 0.05 V from that of the stack with no layer, for an unknown cause. So the zero of these shifts is unsure by about that much, and those from the blank were mostly more negative than the measured ones.", "threshold_shift_of_all_cells_V": {"mean": -0.678, "standard_error": 0.085, "cells": 128, "mean_from_the_stack_with_no_layer": -0.414}, "r2SCAN": {"vacuum_step_hafnia_less_silica_eV": 2.437, "slab_gap_eV": 2.475, "highest_filled_state_shares": {"Si": 0.0, "O": 0.94, "Hf": 0.06, "Mg": 0.0, "Li": 0.0}, "lowest_empty_state_shares": {"Si": 0.21, "O": 0.6, "Hf": 0.01, "Mg": 0.18, "Li": 0.01}, "threshold_shift_V": -2.833, "largest_force_left_eV_per_angstrom": 0.086, "dopants": {"Li": {"effective_coordination_number": 3.22, "oxygen_bond_angstrom": 1.946, "share_of_its_oxygens_on_Si": 0.5, "share_of_its_oxygens_on_Hf": 0.67}, "Mg": {"effective_coordination_number": 4.18, "oxygen_bond_angstrom": 2.031, "share_of_its_oxygens_on_Si": 0.67, "share_of_its_oxygens_on_Hf": 0.83}}, "Si_O_Si_bridges": 39, "oxygens_on_one_Si": 18, "O_O_bonds": 0}, "structure_from_the_learned_potentials": {"cell_angstrom": [10.5, 10.5, 29.0], "elements": "Si O O Si Si Si Si O O Si Si O Si O O O O O O Si O O Si O O O O Si O Si O Si O O O O O O Si O O O Si O Si O Si Si O Si O Si Si O O Si O O O O O O O Si O Si O O O O O O O O O O Hf O O O O O O Hf Hf O Hf Hf Hf Hf O Hf O O Hf Hf Hf O O O O O O Hf Hf O O O O O O O Hf O O Hf O O O O O Hf O Hf O O O O O O O Hf O Hf O Hf Hf O O O Hf O Hf Hf O O O O Mg O Mg Li Li O Mg Li Li Mg", "tags": "11100111110010101000110110011010100010101011100001110010100110110111010111121121121111111211121121112122112111212211122121112212122112112111221111111111111111", "positions_angstrom": [[1.473, 9.712, 15.164], [4.512, 4.798, 10.788], [3.79, 7.897, 11.537], [3.596, 3.694, 6.807], [5.059, 10.08, 8.627], [10.1, 3.835, 13.082], [4.943, 5.169, 12.44], [9.887, 10.257, 12.569], [1.536, 0.753, 14.625], [5.568, 6.26, 15.756], [6.963, 6.134, 8.395], [6.933, 4.547, 8.685], [0.486, 10.209, 11.404], [4.485, 0.013, 5.417], [9.757, 2.285, 12.998], [4.47, 0.942, 7.931], [1.639, 0.85, 11.623], [0.477, 1.61, 8.074], [4.698, 9.013, 7.479], [1.615, 8.083, 7.266], [4.337, 5.22, 16.006], [10.212, 5.824, 9.53], [4.222, 6.594, 6.76], [5.624, 10.021, 17.266], [8.162, 3.635, 10.88], [10.227, 4.294, 7.416], [6.672, 10.283, 8.794], [4.585, 9.301, 11.459], [5.912, 4.0, 13.065], [5.058, 1.201, 6.414], [2.342, 3.003, 15.915], [3.952, 9.093, 6.016], [10.199, 0.07, 9.97], [4.401, 7.62, 5.479], [2.312, 8.982, 6.057], [0.42, 6.954, 7.194], [3.576, 5.6, 13.211], [8.428, 6.353, 7.692], [4.408, 3.351, 9.924], [5.656, 6.439, 7.503], [1.186, 8.75, 11.414], [4.059, 3.789, 8.355], [3.095, 1.392, 12.053], [3.466, 2.38, 10.801], [7.284, 3.284, 9.641], [4.502, 2.638, 5.963], [7.608, 0.792, 7.895], [0.862, 3.185, 7.891], [8.03, 2.126, 8.766], [6.857, 7.453, 11.293], [2.332, 8.708, 14.19], [0.847, 4.962, 10.341], [9.959, 5.845, 7.933], [2.048, 3.235, 6.791], [8.379, 7.403, 11.661], [10.395, 0.1, 8.328], [6.611, 7.052, 9.709], [1.39, 3.783, 9.318], [3.802, 5.15, 6.159], [4.274, 9.719, 9.929], [4.11, 0.099, 12.291], [8.996, 0.065, 7.466], [3.187, 2.24, 13.445], [7.208, 4.076, 14.124], [0.916, 9.347, 8.067], [2.775, 1.755, 14.993], [5.831, 2.62, 9.971], [6.156, 8.91, 11.671], [6.688, 1.162, 6.579], [1.966, 6.011, 10.825], [2.917, 7.122, 7.675], [5.99, 6.386, 12.171], [3.806, 0.251, 19.324], [4.51, 2.829, 19.053], [7.609, 8.188, 17.544], [6.797, 0.115, 23.583], [2.02, 7.417, 12.634], [9.061, 9.951, 19.067], [8.726, 5.891, 21.943], [1.606, 3.313, 18.839], [7.649, 2.668, 14.792], [9.991, 3.851, 21.202], [6.736, 5.301, 15.087], [8.611, 8.899, 16.041], [9.982, 6.014, 15.09], [0.075, 4.331, 11.594], [9.238, 0.995, 14.533], [4.97, 7.165, 19.052], [0.254, 2.123, 20.076], [5.324, 5.691, 22.453], [8.913, 7.079, 19.671], [5.696, 2.109, 20.646], [3.843, 8.033, 17.624], [3.637, 9.282, 22.411], [7.179, 9.951, 18.734], [10.363, 5.764, 20.629], [7.663, 7.469, 21.237], [7.289, 4.284, 18.242], [8.441, 7.436, 14.628], [9.085, 4.671, 16.404], [6.709, 4.692, 23.427], [5.767, 2.717, 16.645], [0.429, 7.392, 21.707], [5.557, 9.734, 22.393], [2.427, 9.219, 18.579], [6.39, 8.408, 19.802], [7.47, 2.558, 21.493], [6.085, 6.087, 20.614], [3.894, 0.838, 15.739], [3.475, 8.002, 20.068], [2.048, 2.354, 21.328], [2.116, 9.585, 16.619], [2.801, 0.426, 21.155], [6.122, 7.762, 22.563], [8.674, 4.689, 13.454], [8.444, 6.145, 17.906], [4.01, 5.332, 18.962], [6.442, 0.147, 20.776], [4.682, 3.978, 21.43], [6.687, 1.506, 18.695], [3.57, 6.423, 22.955], [2.981, 3.997, 20.262], [1.196, 5.491, 16.267], [4.792, 1.227, 17.598], [8.605, 9.148, 21.854], [9.949, 0.683, 21.298], [7.937, 9.925, 14.301], [8.961, 2.278, 23.532], [0.907, 8.127, 19.059], [1.897, 5.517, 20.92], [4.517, 1.169, 21.979], [0.467, 3.728, 17.158], [9.805, 7.246, 16.72], [8.239, 0.807, 22.413], [1.256, 0.377, 19.447], [10.272, 9.228, 20.498], [8.363, 3.934, 22.628], [8.226, 0.486, 16.611], [9.584, 2.593, 18.466], [10.251, 5.288, 18.597], [2.52, 7.55, 21.71], [1.515, 9.481, 21.459], [8.046, 2.485, 17.102], [5.34, 4.316, 17.748], [6.08, 6.296, 17.362], [5.365, 7.692, 15.087], [9.971, 2.277, 15.972], [0.648, 4.404, 14.123], [9.275, 8.433, 13.093], [10.36, 9.609, 15.193], [4.308, 9.086, 16.039], [8.713, 5.41, 11.474], [6.701, 8.445, 13.996], [0.293, 6.993, 13.434], [3.658, 6.545, 10.078], [0.848, 6.722, 17.742], [9.19, 2.029, 11.193], [2.625, 4.788, 15.031]]}, "structure_after_r2SCAN": {"cell_angstrom": [10.5, 10.5, 29.0], "elements": "Si O O Si Si Si Si O O Si Si O Si O O O O O O Si O O Si O O O O Si O Si O Si O O O O O O Si O O O Si O Si O Si Si O Si O Si Si O O Si O O O O O O O Si O Si O O O O O O O O O O Hf O O O O O O Hf Hf O Hf Hf Hf Hf O Hf O O Hf Hf Hf O O O O O O Hf Hf O O O O O O O Hf O O Hf O O O O O Hf O Hf O O O O O O O Hf O Hf O Hf Hf O O O Hf O Hf Hf O O O O Mg O Mg Li Li O Mg Li Li Mg", "tags": "11100111110010101000110110011010100010101011100001110010100110110111010111121121121111111211121121112122112111212211122121112212122112112111221111111111111111", "positions_angstrom": [[1.455, 9.485, 15.085], [4.484, 4.718, 10.75], [3.766, 7.814, 11.47], [3.596, 3.694, 6.807], [5.059, 10.08, 8.627], [10.055, 3.616, 12.998], [4.92, 5.06, 12.401], [9.812, 10.099, 12.507], [1.508, 0.496, 14.474], [5.477, 5.896, 15.681], [6.963, 6.134, 8.395], [6.933, 4.547, 8.685], [0.451, 10.094, 11.387], [4.485, 0.013, 5.417], [9.697, 2.081, 12.856], [4.47, 0.942, 7.931], [1.59, 0.756, 11.549], [0.477, 1.61, 8.074], [4.698, 9.013, 7.479], [1.615, 8.083, 7.266], [4.276, 4.817, 15.885], [10.208, 5.815, 9.522], [4.222, 6.594, 6.76], [5.53, 9.627, 17.128], [8.104, 3.588, 10.89], [10.227, 4.294, 7.416], [6.672, 10.283, 8.794], [4.551, 9.22, 11.436], [5.874, 3.845, 12.931], [5.058, 1.201, 6.414], [2.241, 2.704, 15.867], [3.952, 9.093, 6.016], [10.163, 0.016, 9.95], [4.401, 7.62, 5.479], [2.312, 8.982, 6.057], [0.42, 6.954, 7.194], [3.538, 5.474, 13.14], [8.428, 6.353, 7.692], [4.378, 3.278, 9.911], [5.656, 6.439, 7.503], [1.175, 8.65, 11.402], [4.059, 3.789, 8.355], [3.039, 1.288, 12.007], [3.448, 2.275, 10.755], [7.251, 3.272, 9.632], [4.502, 2.638, 5.963], [7.608, 0.792, 7.895], [0.862, 3.185, 7.891], [8.03, 2.126, 8.766], [6.828, 7.388, 11.292], [2.407, 8.485, 14.186], [0.803, 4.921, 10.348], [9.959, 5.845, 7.933], [2.048, 3.235, 6.791], [8.344, 7.292, 11.668], [10.395, 0.1, 8.328], [6.594, 7.043, 9.692], [1.39, 3.783, 9.318], [3.802, 5.15, 6.159], [4.269, 9.695, 9.912], [4.043, -0.0, 12.268], [8.996, 0.065, 7.466], [3.107, 2.133, 13.396], [7.163, 3.818, 14.009], [0.916, 9.347, 8.067], [2.714, 1.511, 14.904], [5.81, 2.569, 9.904], [6.122, 8.841, 11.631], [6.688, 1.162, 6.579], [1.951, 5.932, 10.808], [2.917, 7.122, 7.675], [5.954, 6.291, 12.125], [3.705, -0.155, 19.188], [4.399, 2.418, 18.907], [7.499, 7.81, 17.376], [6.657, -0.323, 23.448], [2.007, 7.265, 12.617], [8.948, 9.509, 18.863], [8.587, 5.453, 21.807], [1.488, 2.891, 18.72], [7.551, 2.358, 14.572], [9.851, 3.413, 21.066], [6.686, 4.992, 15.019], [8.638, 8.635, 16.038], [9.956, 5.747, 15.042], [0.01, 4.236, 11.542], [9.096, 0.756, 14.405], [4.816, 6.739, 18.935], [0.129, 1.697, 19.97], [5.185, 5.254, 22.317], [8.807, 6.701, 19.55], [5.548, 1.688, 20.53], [3.694, 7.622, 17.476], [3.498, 8.845, 22.275], [7.038, 9.538, 18.641], [10.227, 5.327, 20.514], [7.524, 7.032, 21.101], [7.199, 3.923, 18.115], [8.435, 7.138, 14.611], [9.014, 4.386, 16.266], [6.57, 4.255, 23.291], [5.721, 2.336, 16.54], [0.29, 6.954, 21.571], [5.417, 9.296, 22.257], [2.318, 8.823, 18.469], [6.264, 7.968, 19.651], [7.331, 2.12, 21.358], [5.933, 5.655, 20.47], [3.845, 0.58, 15.586], [3.352, 7.591, 19.945], [1.909, 1.916, 21.192], [2.051, 9.4, 16.56], [2.662, -0.012, 21.02], [5.983, 7.324, 22.427], [8.635, 4.463, 13.4], [8.345, 5.82, 17.771], [3.865, 4.912, 18.83], [6.303, -0.291, 20.64], [4.543, 3.54, 21.294], [6.59, 1.1, 18.577], [3.431, 5.985, 22.819], [2.848, 3.572, 20.133], [1.139, 5.17, 16.21], [4.702, 0.836, 17.465], [8.466, 8.711, 21.719], [9.81, 0.245, 21.162], [7.921, 9.567, 14.22], [8.822, 1.84, 23.397], [0.809, 7.72, 18.941], [1.758, 5.079, 20.785], [4.378, 0.731, 21.844], [0.381, 3.385, 17.065], [9.782, 6.951, 16.686], [8.1, 0.369, 22.278], [1.148, -0.031, 19.329], [10.132, 8.787, 20.364], [8.224, 3.496, 22.492], [8.175, 0.185, 16.444], [9.473, 2.214, 18.349], [10.143, 4.904, 18.479], [2.381, 7.112, 21.575], [1.376, 9.043, 21.323], [7.952, 2.145, 17.03], [5.247, 3.916, 17.647], [5.967, 5.926, 17.28], [5.267, 7.309, 14.984], [9.879, 1.985, 15.828], [0.628, 4.148, 14.026], [9.257, 8.267, 13.147], [10.363, 9.272, 15.025], [4.195, 8.682, 15.916], [8.65, 5.329, 11.581], [6.747, 8.027, 14.084], [0.303, 6.782, 13.377], [3.644, 6.449, 10.081], [0.766, 6.314, 17.69], [9.059, 1.862, 11.109], [2.534, 4.485, 14.955]]}, "run_times": ["melt and quench of 2 cells with the learned potential PET-MAD, 64 runs (158 atoms): 2,810 to 4,881 s each on 4 vCPUs (AMD EPYC, Intel Xeon).", "r²SCAN relaxation, 128 runs (158 atoms): 86 to 916 s each on 16 vCPUs (AMD EPYC, Intel Xeon).", "HSE06 single point, 4 runs (158 atoms): 367 to 1,049 s each on 16 vCPUs (AMD EPYC, Intel Xeon)."]}